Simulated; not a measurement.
{"formula": "NbVRh2", "space_group": "P4/mmm", "property": "magnetic ordering temperature, exchange couplings and magnons", "method": {"name": "r²SCAN linear response, with a classical Monte Carlo", "program": "The DFT code and UppASD 6.0.2"}, "notes": ["The spins are turned slightly, with all the electrons free to relax, and the energy is mapped on E = −Σ J e·e over pairs of unit vectors, so a positive J favours parallel spins.", "The model leaves out anisotropy, which can hold a collinear order against a small gain.", "The Curie–Weiss temperature is much rougher than an ordering temperature, and can have the wrong sign where couplings compete.", "A coupling's neighbours are the number of such pairs that an atom of its first site has, on average.", "The remaining notes are on the crystal's structure and ground state.", "r²SCAN can give a metal moments that are too large, or that the real one lacks, and can choose the wrong order."], "caution": "Some of these results are doubtful; see the notes after them.", "values": {"neel_temperature_K": null, "mean_field_temperature_K": null, "curie_weiss_temperature_K": 284, "model_keeps_the_order": false, "magnon_bandwidth_meV": null, "mean_spins_with_what_they_induce_μB": {"V": 1.08}, "chief_couplings": [{"pair": "V–V", "distance_Å": 2.82, "neighbours": 1, "spins": "parallel", "J_meV": 41.1}, {"pair": "V–V", "distance_Å": 2.82, "neighbours": 2, "spins": "parallel", "J_meV": 26.7}, {"pair": "V–V", "distance_Å": 2.82, "neighbours": 1, "spins": "opposed", "J_meV": 7.9}, {"pair": "V–V", "distance_Å": 3.99, "neighbours": 2, "spins": "parallel", "J_meV": -1.9}, {"pair": "V–V", "distance_Å": 3.99, "neighbours": 2, "spins": "opposed", "J_meV": 0.2}, {"pair": "V–V", "distance_Å": 5.64, "neighbours": 2, "spins": "opposed", "J_meV": -6.5}, {"pair": "V–V", "distance_Å": 5.64, "neighbours": 2, "spins": "parallel", "J_meV": -0.6}, {"pair": "V–V", "distance_Å": 6.31, "neighbours": 4, "spins": "opposed", "J_meV": -1.1}, {"pair": "V–V", "distance_Å": 6.31, "neighbours": 2, "spins": "parallel", "J_meV": -0.8}, {"pair": "V–V", "distance_Å": 6.31, "neighbours": 2, "spins": "opposed", "J_meV": 0.1}, {"pair": "V–V", "distance_Å": 7.86, "neighbours": 4, "spins": "half opposed", "J_meV": 0.44}, {"pair": "V–V", "distance_Å": 7.86, "neighbours": 4, "spins": "parallel", "J_meV": 0.27}, {"pair": "V–V", "distance_Å": 8.47, "neighbours": 2, "spins": "parallel", "J_meV": -2.5}, {"pair": "V–V", "distance_Å": 8.47, "neighbours": 1, "spins": "opposed", "J_meV": -1.5}, {"pair": "V–V", "distance_Å": 8.47, "neighbours": 1, "spins": "parallel", "J_meV": 0.4}]}, "structure": {"cell": {"a": 2.822, "c": 7.334}, "sites": [["Nb", "1a", 0, 0, 0], ["V", "1b", 0, 0, 0.5], ["Rh", "2h", 0.5, 0.5, 0.2741]], "relaxed_in": "r²SCAN", "starting_structure": "a calculated one from the Alexandria database"}, "ground_state": {"method": "r²SCAN", "program": "dft", "energy_above_hull_meV_per_atom": 11, "magnetic_order": "antiferromagnetic"}, "notes_on_the_results": {"notes": ["With all its spins parallel, the crystal lies 6.7 meV per spin above this order in r²SCAN, which is far more than in the model. So its spins don't follow the model, and none of these values can be relied on.", "In this calculation it is a metal.", "All of one atom's couplings add up to: V +98.5 meV. In such a sum each counts as positive where it favours this order. The model fades them out between 12 and 24 Å, and each sum is of the faded ones, though the chief couplings are given whole. Pairs that the crystal's symmetry relates have different couplings in this order, which no Heisenberg model on a rigid lattice would give. One cause may be that the order strains the cell, so that the pairs' lengths differ from those listed by up to 0.12 Å. The couplings are therefore averaged for all but the magnons, and then add up to: V +54.0 meV. In the model, parallel spins lie 9.8 meV per spin below this order, with the structure held.", "Cooled in UppASD, the model ends in a spiral or canted state, 11 meV per spin below this order. That gain is 29.4% of the cooled state's energy. In that state the V–V pairs at 2.82 Å that are opposed in this order have a mean cosine of +0.93, and the V–V pairs at 2.82 Å that are parallel in this order have a mean cosine of +0.80.", "In a classical Monte Carlo (UppASD) the cooled state orders at 66 K, against 298 K in mean field. Since that state isn't the collinear order that was calculated, neither of its temperatures is given as a value. Couplings from small turns may not hold so far from the calculated order, so they suggest only that turning some spins would lower it. Moments this small change their size as they turn, which the model leaves out, so the temperatures may be wrong by a factor of two or more.", "The response is on a k-mesh of 595 points, with a smearing of 0.1 eV.", "A metal's distant couplings converge slowly. In our test on 142 metals of up to 16 atoms, by the force theorem, a k-mesh 1.5 times as fine, with the couplings faded out by 36 Å, changed the mean-field temperature by a median 1%. It changed those stiffnesses and magnon speeds that we would give as values by a median 3%, and one in ten by over 14%, and it reversed the order's stability against small turns in 9 of the metals.", "The remaining notes are on the crystal's structure and ground state.", "In its magnetic order, a distortion shifts atoms by up to 0.05 Å, which is averaged out in the structure that is given."]}, "run_times": {"this_property": ["r²SCAN single point (16 atoms, 60 k-points, spin-polarised, light settings): 22 s on 4 vCPUs (AMD EPYC).", "r²SCAN single point with exchange couplings (16 atoms, 595 k-points, spin-polarised): 23 min on 16 vCPUs (Intel Xeon).", "UppASD, classical Heisenberg Monte Carlo temperature scan with the model's ground state and spin waves (4 spins and 2,028 couplings per cell, supercells of some thousands of spins): 13 min on 2 vCPUs (AMD EPYC).", "Together these used 6.6 vCPU-hours."]}}